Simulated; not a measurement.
{"formula": "SbAs3Se6", "space_group": "P2_1/m", "property": "doping limits", "method": {"name": "r²SCAN+rVV10 supercells of the charged native defects, at one k-point, corrected for their size, and set against HSE06's band edges", "program": "VASP 6.6.1, with our DFT code for the band edges and the permittivity, and pydefect 0.10.1 for the correction", "known_error": "Where two crystals' limits differed by 0.75 eV or more, the one with the lower value had reached the higher measured carrier density in 26 of 26 p-type pairs, mostly against three oxides, and 36 of 47 n-type ones, and in wide gaps the limits can be too hopeful by 0.7 eV or more."}, "notes": ["A limit is the Fermi level at which the first of these native defects costs nothing, and says nothing of whether a dopant dissolves or is shallow.", "The remaining notes are on the crystal's structure and ground state.", "Without spin–orbit coupling, a narrow gap in r²SCAN+rVV10 of a compound of Sb, Te, Hg or Tl can be too wide as well as too narrow."], "caution": "Some of these results are doubtful; see the notes after them.", "structure": {"cell": {"a": 11.642, "b": 3.809, "c": 12.126, "beta": 107.32}, "sites": [["Sb", "2e", 0.1679, 0.25, 0.4781], ["As", "2e", 0.3645, 0.25, 0.947], ["As", "2e", 0.5882, 0.25, 0.6299], ["As", "2e", 0.9143, 0.25, 0.1488], ["Se", "2e", 0.14, 0.25, 0.9928], ["Se", "2e", 0.2532, 0.25, 0.2959], ["Se", "2e", 0.5602, 0.25, 0.8944], ["Se", "2e", 0.6041, 0.25, 0.437], ["Se", "2e", 0.7385, 0.25, 0.2149], ["Se", "2e", 0.984, 0.25, 0.6312]], "relaxed_in": "r²SCAN+rVV10", "starting_structure": "a calculated one from the Alexandria database"}, "values": {"host_band_gap_eV": 0.94, "p_type_limit_above_valence_band_eV": 0.03, "n_type_limit_below_conduction_band_eV": 0.33, "growth_for_these_limits": "the best for each doping"}, "ground_state": {"method": "r²SCAN+rVV10", "program": "our DFT code", "energy_above_hull_meV_per_atom": 27, "magnetic_order": "none"}, "notes_on_the_results": {"notes": ["The limits are from vacancies of Sb, As and Se; interstitial Sb, As and Se; the antisites Se on Sb, Se on As, Sb on As, As on Sb, Sb on Se and As on Se. Of the sites of Se, only three were calculated. Net charges are in brackets, with any spin. With its electrons paired, each is taken at its usual charges. Unpaired electrons are tried where one of those states has a level for them. A listed state needn't be the defect's stable one anywhere in the gap, and at a high charge may include carriers that the host traps beside it. The supercell has 60 atoms, and its images lie 11.4 Å apart. There, at one mean-value k-point, away from Γ, VASP relaxed 44 defect structures with PBEsol, and then, with r²SCAN+rVV10, each defect's best at each charge that it held. A relaxation stops, often at its first step in the second functional, once it is predicted to gain under 4 meV more in the first or 8 meV in the second, and that gain is counted. One that runs out of steps may have up to 50 meV left. The size correction (after Kumagai and Oba) uses a static permittivity of 16 to 118 by axis.", "Aligned by the mean electrostatic potential, HSE06's valence-band top lies 0.15 eV below r²SCAN+rVV10's, and its conduction-band bottom 0.18 eV above r²SCAN+rVV10's, whose gap is 0.62 eV with the supercell's settings. These values leave out spin–orbit coupling, which narrows the ground state's gap by 0.02 eV. The chemical potentials are bounded by the crystal's competing phases, calculated in our DFT code with r²SCAN+rVV10 at 0 K. Any lower form of its own formula is ignored. These energies put the crystal 27 meV per atom above its competing phases of other formulas, which is within the functional's error, so it is taken as level with them, which narrows the chemical potentials' range or fixes them.", "p-type limit: 0.03 eV, counted from the valence-band top into the gap. With the Fermi level there, interstitial As (3+) costs nothing. By HSE06's edges that is too near the edge to tell whether p-type doping is hindered. This is with chemical potentials, counted from the elements at 0 K, of −0.72 eV for Sb, −0.34 eV for As and 0.00 eV for Se, in equilibrium with elemental Se, solid As₂Se₃ from the Materials Project and solid Sb₂Se₃ from the Materials Project.", "In that growth, with the Fermi level at the valence-band top, the formation energies, in the order in which the donors would pin it, are −0.10 eV for interstitial As (3+), 0.01 eV for Sb on As (+, spin 1/2), 0.11 eV for interstitial Sb (3+), 0.25 eV for Sb on As (2+), 0.44 eV for the Se vacancy (2+), 0.59 eV for interstitial As (2+, spin 1/2), 0.30 eV for Se on As (+), 0.47 eV for Se on Sb (+) and 0.94 eV for interstitial Sb (2+, spin 1/2). Where a defect costs more at a greater charge, by these energies it never takes that charge with the Fermi level in the gap. Interstitial As (3+) has 3 Se at 2.42 to 2.49 Å.", "n-type limit: 0.33 eV, counted from the conduction-band bottom into the gap. With the Fermi level there, the Sb vacancy (3−) costs nothing. This is with chemical potentials, counted from the elements at 0 K, of −0.38 eV for Sb, 0.00 eV for As and −0.23 eV for Se, in equilibrium with elemental As, solid As₂Se₃ from the Materials Project and solid Sb₂Se₃ from the Materials Project.", "In that growth, with the Fermi level at the conduction-band bottom, the formation energies, in the order in which the acceptors would pin it, are −0.98 eV for the Sb vacancy (3−), −0.92 eV for the As vacancy (3−), 0.03 eV for As on Se (−), 0.64 eV for the Se vacancy (2−), 0.61 eV for Sb on Se (−), 1.33 eV for interstitial Se (2−), 1.02 eV for the Se vacancy (−, spin 1/2) and 1.79 eV for interstitial Se (−, spin 1/2). Around the Sb vacancy (3−), its 6 nearest Se (at first 2.67 to 3.22 Å away) move by up to 0.2 Å outwards and 0.2 Å inwards.", "Interstitial Sb (5+), interstitial Sb (4+), interstitial As (5+), interstitial As (4+), As on Sb (2+) and As on Sb (+) are left out, since each doesn't hold that charge here, and takes electrons from the valence band or from distant atoms. Whether a defect holds a charge was tested only in PBEsol or r²SCAN, so a state that is left out might be held with the Fermi level between r²SCAN's band edge and HSE06's. The p-type limit lies beyond r²SCAN's own band edge, so such a state could pin the Fermi level sooner. A hole or an electron in a wide orbital that is made of a band's own states is taken to move with that band's edge from r²SCAN to HSE06. The formation energies above include that change, which is 0.29 eV for Sb on As (2+)."]}, "run_times": {"this_property": ["Our DFT code, r²SCAN single point (20 atoms, 18 k-points): 13 s on 4 vCPUs (AMD EPYC).", "Our DFT code, r²SCAN single point (20 atoms, 72 k-points): 13 s on 16 vCPUs (AMD EPYC).", "Our DFT code, r²SCAN single point with band energies, 3 runs (20 atoms, 48 k-points): from 11 s (bands at 24 k-points) to 31 s (bands at 92 k-points) on 16 vCPUs (AMD EPYC), summing to 55 s.", "Our DFT code, r²SCAN single point with band energies (20 atoms, 42 k-points, bands at 4 k-points): 30 s on 4 vCPUs (AMD EPYC).", "Our DFT code, HSE06 single point with band energies (20 atoms, 36 k-points, bands at 5 k-points): 81 min on 32 vCPUs (AMD EPYC).", "Our DFT code, r²SCAN DFPT Γ-point phonons, permittivity and Born charges with their ground state (20 atoms, 72 k-points, further k-points of its own for the field's response): 9.3 min on 16 vCPUs (AMD EPYC).", "Our DFT code, r²SCAN DFPT Γ-point phonons with their ground state (20 atoms, 320 k-points): 11 min on 16 vCPUs (AMD EPYC).", "pydefect, finite-size charge corrections, 61 runs: 2 to 4 s each on 4 vCPUs, summing to 2.6 min.", "Its runs, timed or not, include those on the perfect crystal, and any on an element, but not those behind its hull of competing phases."]}}